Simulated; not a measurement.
{"formula": "Sm2Tc2O7", "space_group": "Fd-3m", "property": "infrared spectrum", "method": {"name": "r²SCAN, from the harmonic vibrations at Γ and the Born charges, with those charges from Berry phases, and with the electronic permittivity in HSE06", "program": "our DFT code", "known_error": "In our tests of r²SCAN on 200 measured infrared and Raman lines of 41 crystals, half of the frequencies were within 1.6% and nine in ten within 7%, soft ones worst, but no intensity was compared with a measurement; none of those tests used our PAW files with 4f in the core or was on a magnet."}, "notes": ["By symmetry, the optical modes are A1g + Eg + 4T2g, seen in Raman spectra alone; 7T1u, seen in infrared spectra alone; and 3A2u + 3Eu + 2T1g + 4T2u, seen in neither.", "Only a few kinds of bond are examined in naming a mode's motion, so it may also stretch others.", "The magnetic order has less symmetry than the atoms, and the modes are averaged over its domains, so any splitting that it causes is left out.", "The lines are at their harmonic, transverse frequencies. Stability away from Γ wasn't calculated. Intensities are areas, averaged over directions and for a mole of the formula as it's written. A relative one has the largest as 100, and is null where symmetry forbids the line. Only the main shares of the kinetic energy are given.", "The remaining notes are on the crystal's structure and ground state.", "Sm is calculated as trivalent, with its 4f electrons held in the core, so their moment and levels are left out. Its PAW file is pslibrary's, regenerated with an added f projector that was set by agreement with VASP.", "Sm's empty 4f level may really lie below the conduction band, and narrow the gap.", "r²SCAN can choose the wrong magnetic order, or give one to a crystal that really has none."], "caution": "Some of these results are doubtful; see the notes after them.", "structure": {"origin_choice": 2, "cell": {"a": 10.357}, "sites": [["Sm", "16c", 0, 0, 0], ["Tc", "16d", 0.5, 0.5, 0.5], ["O", "8a", 0.125, 0.125, 0.125], ["O", "48f", 0.4174, 0.125, 0.125]], "relaxed_in": "r²SCAN", "starting_structure": "a calculated one from the Materials Project"}, "values": {"infrared_active_lines": 7, "strongest_line_cm-1": 383, "its_intensity_km_per_mol": 7130, "total_intensity_km_per_mol": 13235, "highest_polar_longitudinal_frequency_cm-1": 702, "lines": [{"frequency_cm-1": 54, "symmetry": "T2u", "relative_intensity": null, "raman_active": false, "kinetic_energy": "Sm 99%"}, {"frequency_cm-1": 95, "symmetry": "Eu", "relative_intensity": null, "raman_active": false, "kinetic_energy": "Sm 88%"}, {"frequency_cm-1": 111, "symmetry": "T1u", "relative_intensity": 6, "raman_active": false, "kinetic_energy": "Tc 45%, Sm 44%"}, {"frequency_cm-1": 140, "symmetry": "T1u", "relative_intensity": 2, "raman_active": false, "kinetic_energy": "Sm 90%"}, {"frequency_cm-1": 180, "symmetry": "T2u", "relative_intensity": null, "raman_active": false, "kinetic_energy": "Tc 89%"}, {"frequency_cm-1": 200, "symmetry": "Eu", "relative_intensity": null, "raman_active": false, "kinetic_energy": "O 48%, Tc 42%"}, {"frequency_cm-1": 229, "symmetry": "T1u", "relative_intensity": 9, "raman_active": false, "kinetic_energy": "Tc 64%, O 31%"}, {"frequency_cm-1": 254, "symmetry": "A2u", "relative_intensity": null, "raman_active": false, "kinetic_energy": "Sm 67%, Tc 19%"}, {"frequency_cm-1": 257, "symmetry": "T1g", "relative_intensity": null, "raman_active": false, "kinetic_energy": "O 100%"}, {"frequency_cm-1": 290, "symmetry": "A2u", "relative_intensity": null, "raman_active": false, "kinetic_energy": "Tc 79%, Sm 21%"}, {"frequency_cm-1": 295, "symmetry": "T1u", "relative_intensity": 0, "raman_active": false, "kinetic_energy": "O 98%"}, {"frequency_cm-1": 310, "symmetry": "T2g", "relative_intensity": null, "raman_active": true, "kinetic_energy": "O 100%"}, {"frequency_cm-1": 323, "symmetry": "T2u", "relative_intensity": null, "raman_active": false, "kinetic_energy": "O 93%"}, {"frequency_cm-1": 348, "symmetry": "Eg", "relative_intensity": null, "raman_active": true, "kinetic_energy": "O 100%"}, {"frequency_cm-1": 370, "symmetry": "A2u", "relative_intensity": null, "raman_active": false, "kinetic_energy": "O 86%"}, {"frequency_cm-1": 383, "symmetry": "T1u", "relative_intensity": 100, "raman_active": false, "kinetic_energy": "O 58%, Tc 35%"}, {"frequency_cm-1": 420, "symmetry": "T2g", "relative_intensity": null, "raman_active": true, "kinetic_energy": "O 100%"}, {"frequency_cm-1": 421, "symmetry": "Eu", "relative_intensity": null, "raman_active": false, "kinetic_energy": "O 51%, Tc 47%", "motion": "stretches Tc–O"}, {"frequency_cm-1": 439, "symmetry": "T1u", "relative_intensity": 8, "raman_active": false, "kinetic_energy": "O 87%"}, {"frequency_cm-1": 483, "symmetry": "A1g", "relative_intensity": null, "raman_active": true, "kinetic_energy": "O 100%"}, {"frequency_cm-1": 514, "symmetry": "T1u", "relative_intensity": 60, "raman_active": false, "kinetic_energy": "O 90%", "motion": "stretches Tc–O"}, {"frequency_cm-1": 569, "symmetry": "T2g", "relative_intensity": null, "raman_active": true, "kinetic_energy": "O 100%"}, {"frequency_cm-1": 573, "symmetry": "T2u", "relative_intensity": null, "raman_active": false, "kinetic_energy": "O 97%", "motion": "stretches Tc–O"}, {"frequency_cm-1": 610, "symmetry": "T1g", "relative_intensity": null, "raman_active": false, "kinetic_energy": "O 100%", "motion": "stretches Tc–O"}, {"frequency_cm-1": 722, "symmetry": "T2g", "relative_intensity": null, "raman_active": true, "kinetic_energy": "O 100%", "motion": "stretches Tc–O"}]}, "ground_state": {"method": "r²SCAN", "program": "our DFT code", "energy_above_hull_meV_per_atom": 0, "magnetic_order_without_4f_moments": "antiferromagnetic"}, "notes_on_the_results": {"notes": ["The field's k-mesh was a little too coarse. So HSE06's response is corrected by half of the change that PBEsol+U shows from that mesh to a converged one, since HSE06's electronic permittivity changed by about that share in our tests. Uncorrected, the mean electronic permittivity is 5.24. In our tests HSE06's electronic permittivity was 5% below the measured one in MnO, and 7 to 25% below PBEsol+U's in four oxides.", "The Born charges, as means over directions and each element's atoms, are 4.08 for Sm, 5.37 for Tc and −2.70 for O. A line's dipole needn't follow from the mean Born charges, since their principal values run from −4.32 to −1.59 for O. A flat surface's strongest phonon polariton, at which the permittivity is −1, lies at 670 cm⁻¹, and most of its motion is that of lines of higher frequency than the one at 383 cm⁻¹.", "The remaining notes are on the crystal's structure and ground state.", "In its magnetic order, a distortion shifts atoms by up to 0.02 Å, which is averaged out in the structure that is given.", "Without a U, the gap in r²SCAN of a compound with moments on an open d shell can be several times too narrow."]}, "run_times": {"this_property": ["Our DFT code, r²SCAN finite-difference Γ-point phonons with their ground state (44 atoms, 36 k-points, spin-polarised): 25 min on 16 vCPUs (AMD EPYC).", "Our DFT code, r²SCAN single point with Berry-phase polarisation, 18 runs (44 atoms, 48 k-points, spin-polarised): 28 s to 4.2 min each on 16 vCPUs, summing to 30 min.", "Our DFT code, HSE06 single point (44 atoms, 8 k-points, spin-polarised): 5.3 min on 16 vCPUs (AMD EPYC).", "Our DFT code, HSE06 DFPT permittivity and Born charges with their ground state (44 atoms, 8 k-points, spin-polarised): 54 min on 32 vCPUs (Intel Xeon).", "Our DFT code, PBEsol+U single point (44 atoms, 36 k-points, spin-polarised): 75 s on 4 vCPUs (AMD EPYC).", "Our DFT code, PBEsol+U single point (44 atoms, 72 k-points, spin-polarised): 36 s on 16 vCPUs (AMD EPYC).", "Our DFT code, PBEsol+U single point with band energies, 2 runs (44 atoms, 72 k-points, spin-polarised): 51 s (bands at 6 k-points) and 78 s (bands at 29 k-points) on 16 vCPUs (AMD EPYC).", "Our DFT code, PBEsol+U DFPT permittivity and Born charges with their ground state (44 atoms, 8 k-points, spin-polarised): 2.4 min on 16 vCPUs (AMD EPYC).", "Our DFT code, PBEsol+U DFPT permittivity and Born charges with their ground state (44 atoms, 36 k-points, 144-point k-mesh for the field's response in a reduced basis, spin-polarised): 16 min on 32 vCPUs (Intel Xeon).", "Together these used 55 vCPU-hours."]}}